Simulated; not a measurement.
{"formula": "RaHgBr4", "space_group": "I4_1/amd", "property": "refractive index and optical absorption", "method": {"name": "r²SCAN+rVV10 by independent particles, moved to HSE06's gap, without excitons, local fields, phonons or spin–orbit coupling", "program": "dft", "known_error": "In our tests on 54 crystals with direct gaps over 1.2 eV, it missed the refractive index measured below the gap by 3% on average, while Abbe numbers were about a quarter too high, and absorption near the edge was often only half the measured."}, "notes": ["The onsets share the error of HSE06's gap. In our tests on 150 semiconductors to which it gave 1 to 4 eV, HSE06 missed the measured gap by 0.3 eV on average, and was up to about 1 eV too narrow in ionic ones.", "The remaining notes are on the crystal's structure and ground state.", "Nearly all the compounds of Ra from which the hull is built are copies of like elements' compounds, so a missing competing phase is likelier than usual.", "The gap of a halide in r²SCAN+rVV10 is typically 25 to 35% too narrow, by our tests.", "With spin–orbit coupling a gap in r²SCAN+rVV10 is usually too narrow, so it needn't be nearer the real one than the gap without."], "caution": "Some of these results are doubtful; see the notes after them.", "values": {"refractive_index_at_long_wavelengths": 1.83, "electronic_permittivity": 3.34, "refractive_index_at_589_nm": 1.9, "refractive_index_at_589_nm_by_polarisation": {"across c": 1.86, "along c": 1.98}, "birefringence_at_long_wavelengths": 0.103, "birefringence_at_589_nm": 0.124, "abbe_number": 15, "onset_of_direct_absorption_at_1_per_μm_eV": 3.49, "onset_above_band_gap_eV": 0.03, "onset_of_direct_absorption_at_10_per_μm_eV": 3.83, "direct_absorption_at_589_nm_per_μm": 0, "efficiency_of_an_ideal_solar_cell_0.5_μm_thick_by_direct_absorption_percent": 1.3}, "structure": {"origin_choice": 2, "cell": {"a": 10.473, "c": 9.225}, "sites": [["Ra", "4a", 0, 0.75, 0.125], ["Hg", "4b", 0, 0.25, 0.375], ["Br", "16h", 0, 0.0649, 0.1819]], "relaxed_in": "r²SCAN+rVV10", "starting_structure": "a guess, made by putting other elements into a known structure and scaling its cell"}, "ground_state": {"method": "r²SCAN+rVV10", "program": "dft", "energy_above_hull_meV_per_atom": 94, "magnetic_order": "none"}, "notes_on_the_results": {"notes": ["Every transition is moved up by 0.71 eV, which makes the least direct gap 3.48 eV, as in HSE06. That is also its band gap, to within 0.02 eV.", "The transition across r²SCAN+rVV10's least direct gap, at Γ, is allowed: its Kane energy 2|p|²/m is 5.88 eV, as a mean over polarisations (4.9 across c and 7.8 along c). That is summed over the 3 transitions within about 0.03 eV of the lowest.", "Up to 10 eV, the mean ε₂, smoothed by 0.1 eV, has peaks of 3.8 at 4.2 eV, 1.0 at 6.1 eV and 5.0 at 8.4 eV.", "Spin–orbit coupling, which is left out, narrows the least direct gap by 0.20 eV, and may move the onsets by as much."]}, "run_times": {"this_property": ["HSE06 single point with band energies (12 atoms, 3×3×3 k-mesh, bands at 5 k-points): 26 s on 32 vCPUs (Intel Xeon).", "r²SCAN+rVV10 single point with independent-particle optics, 2 runs (12 atoms, 32 k-points): 75 s (1 k-point for the optics, 43 empty bands) and 6.2 min (94 empty bands, k·p interpolation between the k-points) on 4 vCPUs (Intel Xeon).", "Together these used 44 vCPU-minutes."]}}